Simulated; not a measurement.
{"formula": "KMn5Cl12", "space_group": "P2_1/m", "property": "Bader charges", "method": {"name": "r²SCAN+U+rVV10 (U = 1.7 eV on Mn), with Bader's analysis of the density", "program": "our DFT code", "known_error": "In our tests on over 100 crystals, our DFT code's and VASP's mean charges of an element differed by 0.01 e in the median, and by about 0.3 e at most, in perchlorates, where our DFT code's match a calculation with all the electrons."}, "notes": ["Sites are numbered by element in the order of the structure's list, and are given only where an element's atoms differ by 0.05 e or more.", "A Bader charge is not an oxidation state: in a salt it's usually smaller, and in an alloy it also counts how the atoms share the space.", "Our own script averages the atoms' charges, and gives any maximum of the density on a bond between two like atoms of a non-metal or metalloid to those atoms.", "Electrons between the atoms, as in an electride, count as an atom's unless the density has a maximum there.", "The remaining notes are on the crystal's structure and ground state.", "r²SCAN+U+rVV10 can choose the wrong magnetic order, or give one to a crystal that really has none."], "caution": "The crystal's structure or ground state is in some doubt; see the notes after the results.", "structure": {"cell": {"a": 6.459, "b": 11.354, "c": 11.949, "beta": 100.04}, "sites": [["K", "2e", 0.2077, 0.25, 0.412], ["Mn", "2e", 0.7436, 0.25, 0.0001], ["Mn", "4f", 0.2486, 0.0833, 0.9986], ["Mn", "4f", 0.2534, 0.5838, 0.5128], ["Cl", "2e", 0.1189, 0.25, 0.1188], ["Cl", "2e", 0.3727, 0.25, 0.8823], ["Cl", "2e", 0.6195, 0.25, 0.3518], ["Cl", "2e", 0.9206, 0.25, 0.5971], ["Cl", "4f", 0.0136, 0.5299, 0.6356], ["Cl", "4f", 0.1233, 0.5848, 0.1145], ["Cl", "4f", 0.3828, 0.5825, 0.8858], ["Cl", "4f", 0.4718, 0.0827, 0.6011]], "relaxed_in": "r²SCAN+U+rVV10 (U = 1.7 eV on Mn)", "starting_structure": "a calculated one from the Alexandria database"}, "values": {"mean_charges_e": {"K": 0.84, "Mn": 1.48, "Cl": -0.69}, "charges_of_unlike_sites_e": {"Mn1": 1.46, "Mn2": 1.46, "Mn3": 1.52, "Cl1": -0.75, "Cl2": -0.72, "Cl3": -0.73, "Cl4": -0.62, "Cl5": -0.65, "Cl6": -0.72, "Cl7": -0.72, "Cl8": -0.62}, "mean_basin_volumes_Å3": {"K": 19.2, "Mn": 11.1, "Cl": 29.5}}, "ground_state": {"method": "r²SCAN+U+rVV10", "program": "our DFT code", "energy_above_hull_meV_per_atom": 47, "magnetic_order": "ferromagnetic", "kind_of_order_is_decided_in_this_method": false}, "notes_on_the_results": {"notes": ["The remaining notes are on the crystal's structure and ground state.", "The crystal's relaxation began in space group C2/m with 18 atoms in the primitive cell, and didn't keep that symmetry.", "The magnetic order is undecided, since the lowest states are too close to rank with confidence.", "The ground state's Fermi level lies about 0.3 eV below a gap of about 3.3 eV, with 2 holes between them for every 36 atoms.", "The crystal comes out as a metal with its U, which suits insulators: a U favours moments, and an order of charges or orbitals that would open a gap can be missed."]}, "run_times": {"this_property": ["Our DFT code, r²SCAN+U+rVV10 single point with Bader charges (72 atoms, 60 k-points, spin-polarised): 14 min on 32 vCPUs (Intel Xeon)."]}}